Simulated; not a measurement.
{"formula": "Rb2MgNpS4", "space_group": "P2/m", "property": "band gap", "method": {"name": "HSE06, without phonons or spin–orbit coupling", "program": "dft", "known_error": "We have no test on such magnets, and in our tests on four magnetic dioxides of actinides HSE06 missed the measured gap by 0.3 eV on average."}, "notes": ["Whether the gap is direct is judged in the zone of the magnetic cell, which is twice as large as the crystal's primitive cell and folds its bands.", "Spin–orbit coupling, which is left out, splits a partly filled f shell, and may change this gap markedly.", "The remaining notes are on the crystal's structure and ground state.", "A partly filled 5f shell has several states in r²SCAN, and a calculation can end in one that is up to 0.1 eV per atom above the lowest, with another gap and another ranking of the magnetic orders.", "The ground state's moments on neptunium are the spins alone, without the orbital moments that spin–orbit coupling brings. The real moments on neptunium, and their order, may be quite different, or they may vanish.", "r²SCAN puts the filled 5f levels of neptunium too high and the empty ones too low, so the real gap may be much wider than r²SCAN's.", "r²SCAN+rVV10 can choose the wrong magnetic order, or give one to a crystal that really has none."], "values": {"band_gap_eV": 2.74, "gap_type": "indirect", "least_direct_gap_eV": 2.84, "band_gap_with_spin_orbit_eV": null}, "structure": {"cell": {"a": 6.757, "b": 4.035, "c": 7.935, "beta": 107.02}, "sites": [["Rb", "1a", 0, 0, 0], ["Rb", "1e", 0.5, 0.5, 0], ["Mg", "1f", 0, 0.5, 0.5], ["Np", "1g", 0.5, 0, 0.5], ["S", "2m", 0.2291, 0, 0.6854], ["S", "2n", 0.2658, 0.5, 0.3074]], "relaxed_in": "r²SCAN+rVV10", "starting_structure": "a calculated one from the Alexandria database"}, "ground_state": {"method": "r²SCAN+rVV10", "program": "dft", "energy_above_hull_meV_per_atom": 22, "band_gap_eV": 1.38, "band_gap_with_spin_orbit_eV": 1.25, "magnetic_order": "antiferromagnetic"}, "notes_on_the_results": {"notes": ["HSE06 with spin–orbit coupling isn't set up here for magnets. The change that the coupling makes in r²SCAN+rVV10 would leave a gap of 2.61 eV, but what it does to this partly filled shell there needn't hold in HSE06."]}, "run_times": {"this_property": ["HSE06 single point with band energies, 2 runs (16 atoms, 24 k-points, bands at 6 k-points, spin-polarised): 8.7 to 11 min each on 16 vCPUs (Intel Xeon).", "PBEsol+U single point, 2 runs (16 atoms, 9 k-points, spin-polarised): 9 to 17 s each on 4 vCPUs (Intel Xeon).", "PBEsol+U search for the lowest filling of the orbitals (16 atoms, 9 k-points, spin-polarised, light settings): 2.8 min on 4 vCPUs (Intel Xeon).", "Together these used 5.4 vCPU-hours."]}}